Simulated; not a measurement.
{"formula": "Sc3ZrSn2C2", "space_group": "P3m1", "property": "Bader charges", "method": {"name": "r²SCAN, with Bader's analysis of the density", "program": "our DFT code", "known_error": "In our tests on over 100 crystals, our DFT code's and VASP's mean charges of an element differed by 0.01 e in the median, and by about 0.3 e at most, in perchlorates, where our DFT code's match a calculation with all the electrons."}, "notes": ["A Bader charge is not an oxidation state: in a salt it's usually smaller, and in an alloy it also counts how the atoms share the space.", "Our own script averages the atoms' charges, and gives any maximum of the density on a bond between two like atoms of a non-metal or metalloid to those atoms.", "Electrons between the atoms, as in an electride, count as an atom's unless the density has a maximum there.", "The values leave out spin–orbit coupling.", "The remaining notes are on the crystal's structure and ground state.", "r²SCAN puts grey tin, the reference for Sn, about 0.1 eV per atom too far below white tin, the metal (against the real difference in Mehl et al., arXiv:2010.07168). So a metal's formation energy can be about 0.1 eV too high for each Sn atom, as our fit to measured intermetallics also finds, with a wide scatter. That changes its energy above the hull only where elemental Sn is a competing phase."], "structure": {"cell": {"a": 3.378, "c": 14.716}, "sites": [["Sc", "1a", 0, 0, 0], ["Sc", "1a", 0, 0, 0.3344], ["Sc", "1b", "1/3", "2/3", 0.4987], ["Zr", "1b", "1/3", "2/3", 0.8328], ["Sn", "1a", 0, 0, 0.6675], ["Sn", "1b", "1/3", "2/3", 0.1666], ["C", "1c", "2/3", "1/3", 0.4174], ["C", "1c", "2/3", "1/3", 0.9148]], "relaxed_in": "r²SCAN", "starting_structure": "a calculated one from the Open Quantum Materials Database"}, "values": {"mean_charges_e": {"Sc": 1.63, "Zr": 1.67, "Sn": -1.05, "C": -2.23}, "mean_basin_volumes_Å3": {"Sc": 10.9, "Zr": 14.1, "Sn": 31.9, "C": 17.4}}, "ground_state": {"method": "r²SCAN", "program": "our DFT code", "energy_above_hull_meV_per_atom": 3, "magnetic_order": "none"}, "run_times": {"this_property": ["Our DFT code, r²SCAN single point with Bader charges (8 atoms, 900 k-points): 30 s on 4 vCPUs (AMD EPYC)."]}}